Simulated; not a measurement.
{"material": "BeAu on 3C-SiC(001)", "family": "contacts to silicon carbide", "design": {"semiconductor": "3C-SiC", "face": "(001)", "contact": "BeAu"}, "name": "BeAu on 3C-SiC(001)", "semiconductor": "3C-SiC", "semiconductor_face": "(001)", "contact": "BeAu", "contact_structure": "relaxed from COD 1510595", "contact_space_group": "P2_13", "spin": "none, so any magnetic order is left out", "terminating_element": null, "segregated_element": null, "method": "Periodic cells of alternating semiconductor and contact, each with two interfaces and its own orientation of the contact, which takes the strain. The learned potential PET-MAD chose each cell's endings and arrangement. Our DFT code then relaxed all but the semiconductor's middle in r²SCAN (PAW, 480 eV). A barrier joins r²SCAN's Fermi level to the bulk's HSE06 band edges through the electrostatic potential in that middle, with spin–orbit coupling in the valence edge. It and the interface energy are means of the cell's two interfaces. The interface energy is against the bulk semiconductor and the strained contact, whose strain energy is the learned potential's, at the chemical potentials given, which are in the middle of any range that is left free, and against the pure element for any added atoms. That with no reservoir has each cell at the potentials that favour it least, of those that the two crystals allow. A relaxation has settled once its forces are under 0.12 eV/Å and the next step promises under 0.03 eV, or once they are under 0.35 eV/Å and two steps have gained under 0.03 eV.", "check_against_measurements": {"summary": "This method failed its comparison with measurements on such contacts. Against 8 published barriers of cleanly laid or reacted contacts on bare 6H-SiC, it was 0.39 eV off (root mean square), and 0.18 eV too high on average. Seven more, on oxygen-covered 3C-SiC, were 0.71 eV too low. Over all 15, the difference between two contacts was 0.51 eV off, which is worse than the 0.41 eV of predicting none, and had the right sign in only 12 of 23 pairs that differ by 0.2 eV or more. Most compounds, and interface energies, are unchecked. The calculated gaps are 0.11 to 0.14 eV under the measured ones in Hara's thesis (Kyoto University). So these values are this method's, and aren't known to be a real contact's.", "properties": {}}, "notes": ["every interface is clean and at 0 K; the search lets the outer 3 to 4 Å of each crystal mix, which for a reactive metal can take up most or all of the contact, as that may be only 11 Å thick", "the search is short and can miss the lowest arrangement, and the barriers have no image lowering or band bending", "the k-mesh is shifted to leave out the zone's centre, so states at a band's very edge aren't sampled; a negative barrier means that the Fermi level lies in the band, and its size is rough", "VASP supplied the band edges' small steps from the k-mesh to the true extrema, and the spin–orbit shift"], "electron_barrier_eV": 0.3, "hole_barrier_eV": 1.92, "hse06_band_gap_eV": 2.22, "interface_energy_J_per_m2": 1.38, "interface_energy_with_no_reservoir_J_per_m2": 1.77, "values_are": "means over the cells", "cells_without_a_result": 0, "barrier_standard_error_eV": 0.19, "barrier_standard_error_is": "from the 0.27 eV by which such a contact's cells usually scatter", "chemical_potentials_against_the_elements_eV": {"Si": -0.36, "C": -0.36, "Be": -0.13, "Au": -0.13}, "cells": [{"contact_face": "(100)", "contact_strains_percent": [3.9, 3.9], "area_angstrom2": 47.4, "formula": "C55Au28Be24Si60", "electron_barrier_eV": 0.36, "hole_barrier_eV": 1.86, "interface_energy_J_per_m2": 1.35, "k_mesh": [4, 4, 1], "largest_force_eV_per_angstrom": 0.079, "relaxation_settled": true, "thickest_mixed_layer_angstrom": 0.0, "contact_atoms": 52, "contact_atoms_over_3.6_angstrom_from_the_semiconductors": 40, "structure_from_the_learned_potential": {"lattice_angstrom": [[3.079, 6.157, 0.0], [-6.157, 3.079, 0.0], [-2.527, -1.223, 41.092]], "species": ["Be", "Au", "Au", "Be", "Be", "Be", "Au", "Au", "Be", "Be", "Au", "Au", "Au", "Au", "Si", "Si", "Si", "Si", "Si", "C", "C", "C", "C", "C", "Si", "Si", "Si", "Si", "Si", "C", "C", "C", "C", "C", "Si", "Si", "Si", "Si", "Si", "C", "C", "C", "C", "C", "Si", "Si", "Si", "Si", "Si", "C", "C", "C", "C", "C", "Si", "Si", "Si", "Si", "Si", "C", "C", "C", "C", "C", "Si", "Si", "Si", "Si", "Si", "C", "C", "C", "C", "C", "Si", "Si", "Si", "Si", "Si", "C", "C", "C", "C", "C", "Si", "Si", "Si", "Si", "Si", "C", "C", "C", "C", "C", "Si", "Si", "Si", "Si", "Si", "C", "C", "C", "C", "C", "Si", "Si", "Si", "Si", "Si", "C", "C", "C", "C", "C", "Si", "Si", "Si", "Si", "Si", "C", "C", "C", "C", "C", "Si", "Si", "Si", "Si", "Si", "Au", "Au", "Au", "Au", "Be", "Be", "Au", "Au", "Be", "Be", "Be", "Be", "Au", "Au", "Au", "Au", "Be", "Be", "Be", "Be", "Au", "Au", "Au", "Au", "Be", "Be", "Be", "Be", "Au", "Au", "Au", "Au", "Be", "Be", "Be", "Be", "Au", "Au"], "cartesian_positions_angstrom": [[-1.255, 3.809, -17.037], [1.354, 3.863, -17.027], [-3.244, 2.255, -16.954], [-2.657, 8.497, -16.864], [1.126, 6.202, -16.627], [-3.944, 4.517, -16.339], [-0.273, 1.604, -16.246], [-2.15, 6.037, -16.148], [-0.168, 4.788, -15.328], [-0.426, 7.109, -14.924], [-4.714, 2.942, -14.554], [-1.704, 3.233, -14.416], [-4.389, 6.109, -14.314], [1.514, 6.074, -14.255], [-0.007, 3.105, -12.614], [-0.275, 6.174, -12.511], [-2.801, 6.161, -12.505], [-3.216, 3.08, -12.506], [-6.058, 3.068, -12.487], [0.003, 1.576, -11.48], [-0.017, 4.604, -11.468], [-0.016, 7.706, -11.429], [-3.078, 4.619, -11.429], [-3.054, 7.696, -11.411], [-1.542, 1.545, -10.373], [1.536, 4.62, -10.374], [-4.619, 4.648, -10.356], [-1.541, 4.597, -10.341], [-1.535, 7.707, -10.31], [1.54, 6.161, -9.286], [1.534, 3.095, -9.267], [-1.536, 3.068, -9.261], [-4.621, 3.104, -9.259], [-1.535, 6.149, -9.256], [-0.005, 0.008, -8.172], [0.006, 6.158, -8.171], [-3.078, 3.085, -8.166], [-3.08, 6.16, -8.169], [0.0, 3.08, -8.165], [-0.001, 7.699, -7.084], [-3.08, 7.702, -7.086], [-0.002, 1.542, -7.08], [-3.079, 4.623, -7.081], [0.002, 4.621, -7.081], [-1.54, 7.698, -5.991], [-1.541, 1.542, -5.988], [-1.538, 4.621, -5.989], [-4.618, 4.618, -5.988], [1.541, 4.619, -5.989], [-4.618, 3.079, -4.902], [1.539, 3.079, -4.902], [1.539, 6.158, -4.902], [-1.54, 3.081, -4.902], [-1.54, 6.16, -4.902], [0.0, 6.157, -3.81], [-3.079, 3.079, -3.81], [-3.079, 6.157, -3.81], [0.0, 0.0, -3.81], [0.0, 3.079, -3.81], [-3.079, 1.539, -2.721], [-3.079, 4.618, -2.721], [-3.079, 7.696, -2.721], [0.0, 1.539, -2.721], [0.0, 4.618, -2.721], [1.539, 4.618, -1.633], [-1.539, 1.539, -1.633], [-1.539, 4.618, -1.633], [-1.539, 7.696, -1.633], [-4.618, 4.618, -1.633], [1.539, 6.157, -0.544], [-1.539, 3.079, -0.544], [-1.539, 6.157, -0.544], [-4.618, 3.079, -0.544], [1.539, 3.079, -0.544], [-3.079, 6.157, 0.544], [0.0, 0.0, 0.544], [0.0, 3.079, 0.544], [0.0, 6.157, 0.544], [-3.079, 3.079, 0.544], [-3.079, 7.696, 1.633], [0.0, 1.539, 1.633], [0.0, 4.618, 1.633], [-3.079, 1.539, 1.633], [-3.079, 4.618, 1.633], [-1.539, 4.618, 2.721], [-1.539, 7.696, 2.721], [-4.618, 4.618, 2.721], [1.539, 4.618, 2.721], [-1.539, 1.539, 2.721], [-1.539, 6.157, 3.81], [-4.618, 3.079, 3.81], [1.539, 3.079, 3.81], [1.539, 6.157, 3.81], [-1.539, 3.079, 3.81], [0.0, 3.078, 4.898], [0.0, 6.156, 4.898], [-3.078, 3.076, 4.897], [-3.079, 6.156, 4.896], [0.0, -0.0, 4.896], [-3.079, 7.696, 5.988], [-3.078, 4.615, 5.989], [-0.001, 1.538, 5.992], [0.001, 4.617, 5.992], [-0.0, 7.694, 5.994], [-4.617, 4.614, 7.074], [-1.539, 4.617, 7.076], [1.543, 4.616, 7.078], [-1.543, 7.69, 7.076], [-1.539, 1.531, 7.081], [-1.542, 3.076, 8.168], [-4.633, 3.073, 8.168], [-4.6, 6.154, 8.169], [-1.536, 6.155, 8.18], [1.539, 6.148, 8.188], [0.014, 3.079, 9.233], [-3.097, 3.067, 9.24], [-3.066, 6.146, 9.269], [3.078, 6.153, 9.274], [-0.003, 6.155, 9.275], [-0.007, 1.552, 10.337], [-3.081, 4.597, 10.34], [0.011, 4.605, 10.346], [-3.094, 1.544, 10.354], [-3.06, 7.684, 10.385], [-4.626, 4.653, 11.388], [-1.541, 4.305, 11.42], [-1.548, 1.802, 11.437], [1.539, 4.634, 11.435], [-1.514, 7.652, 11.493], [1.51, 3.115, 13.253], [-1.259, 5.846, 13.28], [-4.752, 3.165, 13.302], [1.659, 6.286, 13.289], [-2.928, 1.814, 13.739], [-2.837, 4.332, 13.885], [-1.116, 2.826, 14.981], [-2.816, 7.448, 15.13], [0.982, 4.576, 15.207], [-3.42, 3.065, 15.541], [-0.398, 0.472, 15.754], [-1.847, 5.103, 15.826], [0.061, 6.7, 15.841], [-4.593, 5.1, 15.818], [-0.004, 4.047, 17.338], [-4.652, 2.484, 17.397], [-2.116, 2.244, 17.416], [-3.69, 6.903, 17.33], [0.629, 1.707, 18.09], [-0.918, 6.284, 18.082], [-2.792, 4.659, 18.072], [1.822, 6.222, 18.114], [-1.189, 2.656, 19.6], [-2.761, 7.227, 19.567], [-3.669, 2.804, 19.61], [0.908, 4.339, 19.619], [-1.885, 4.956, 20.36], [-0.29, 0.347, 20.296], [0.012, 6.591, 20.355], [-4.565, 5.06, 20.36], [0.006, 4.036, 21.875], [-4.642, 2.477, 21.816], [-2.159, 2.326, 21.816], [-3.666, 6.909, 21.854], [0.589, 1.684, 22.55], [-0.902, 6.393, 22.598], [-2.842, 4.669, 22.64], [1.851, 6.199, 22.528]]}, "structure_relaxed_in_r2scan": {"lattice_angstrom": [[3.079, 6.157, 0.0], [-6.157, 3.079, 0.0], [-2.431, -1.171, 41.033]], "species": ["Be", "Au", "Au", "Be", "Be", "Be", "Au", "Au", "Be", "Be", "Au", "Au", "Au", "Au", "Si", "Si", "Si", "Si", "Si", "C", "C", "C", "C", "C", "Si", "Si", "Si", "Si", "Si", "C", "C", "C", "C", "C", "Si", "Si", "Si", "Si", "Si", "C", "C", "C", "C", "C", "Si", "Si", "Si", "Si", "Si", "C", "C", "C", "C", "C", "Si", "Si", "Si", "Si", "Si", "C", "C", "C", "C", "C", "Si", "Si", "Si", "Si", "Si", "C", "C", "C", "C", "C", "Si", "Si", "Si", "Si", "Si", "C", "C", "C", "C", "C", "Si", "Si", "Si", "Si", "Si", "C", "C", "C", "C", "C", "Si", "Si", "Si", "Si", "Si", "C", "C", "C", "C", "C", "Si", "Si", "Si", "Si", "Si", "C", "C", "C", "C", "C", "Si", "Si", "Si", "Si", "Si", "C", "C", "C", "C", "C", "Si", "Si", "Si", "Si", "Si", "Au", "Au", "Au", "Au", "Be", "Be", "Au", "Au", "Be", "Be", "Be", "Be", "Au", "Au", "Au", "Au", "Be", "Be", "Be", "Be", "Au", "Au", "Au", "Au", "Be", "Be", "Be", "Be", "Au", "Au", "Au", "Au", "Be", "Be", "Be", "Be", "Au", "Au"], "cartesian_positions_angstrom": [[-1.272, 3.693, -17.008], [1.332, 3.737, -17.033], [-3.284, 2.158, -16.863], [-2.667, 8.414, -16.84], [1.146, 6.108, -16.659], [-3.982, 4.441, -16.314], [-0.273, 1.519, -16.2], [-2.188, 5.938, -16.133], [-0.125, 4.763, -15.399], [-0.578, 6.977, -14.845], [-4.702, 2.916, -14.468], [-1.658, 3.3, -14.411], [-4.387, 6.074, -14.298], [1.44, 6.097, -14.256], [0.004, 3.116, -12.61], [-0.26, 6.183, -12.464], [-2.789, 6.173, -12.508], [-3.155, 3.082, -12.516], [-6.126, 3.078, -12.499], [0.004, 1.581, -11.483], [-0.008, 4.606, -11.452], [-0.007, 7.722, -11.409], [-3.07, 4.622, -11.432], [-3.053, 7.709, -11.415], [-1.536, 1.551, -10.362], [1.544, 4.623, -10.369], [-4.614, 4.654, -10.363], [-1.537, 4.596, -10.337], [-1.536, 7.724, -10.312], [1.544, 6.164, -9.276], [1.539, 3.096, -9.261], [-1.534, 3.073, -9.249], [-4.619, 3.112, -9.255], [-1.534, 6.156, -9.259], [-0.002, 0.012, -8.171], [0.006, 6.161, -8.173], [-3.078, 3.089, -8.165], [-3.077, 6.164, -8.17], [0.004, 3.084, -8.165], [-0.0, 7.701, -7.083], [-3.077, 7.704, -7.083], [0.0, 1.545, -7.077], [-3.076, 4.626, -7.078], [0.004, 4.624, -7.079], [-1.539, 7.699, -5.991], [-1.539, 1.544, -5.989], [-1.537, 4.623, -5.989], [-4.617, 4.62, -5.988], [1.542, 4.622, -5.989], [-4.617, 3.08, -4.9], [1.54, 3.081, -4.9], [1.54, 6.16, -4.9], [-1.539, 3.082, -4.9], [-1.539, 6.16, -4.9], [0.0, 6.157, -3.81], [-3.079, 3.079, -3.81], [-3.079, 6.157, -3.81], [0.0, 0.0, -3.81], [0.0, 3.079, -3.81], [-3.079, 1.539, -2.721], [-3.079, 4.618, -2.721], [-3.079, 7.696, -2.721], [0.0, 1.539, -2.721], [0.0, 4.618, -2.721], [1.539, 4.618, -1.633], [-1.539, 1.539, -1.633], [-1.539, 4.618, -1.633], [-1.539, 7.696, -1.633], [-4.618, 4.618, -1.633], [1.539, 6.157, -0.544], [-1.539, 3.079, -0.544], [-1.539, 6.157, -0.544], [-4.618, 3.079, -0.544], [1.539, 3.079, -0.544], [-3.079, 6.157, 0.544], [0.0, 0.0, 0.544], [0.0, 3.079, 0.544], [0.0, 6.157, 0.544], [-3.079, 3.079, 0.544], [-3.079, 7.696, 1.633], [0.0, 1.539, 1.633], [0.0, 4.618, 1.633], [-3.079, 1.539, 1.633], [-3.079, 4.618, 1.633], [-1.539, 4.618, 2.721], [-1.539, 7.696, 2.721], [-4.618, 4.618, 2.721], [1.539, 4.618, 2.721], [-1.539, 1.539, 2.721], [-1.539, 6.157, 3.81], [-4.618, 3.079, 3.81], [1.539, 3.079, 3.81], [1.539, 6.157, 3.81], [-1.539, 3.079, 3.81], [-0.002, 3.082, 4.9], [-0.001, 6.16, 4.9], [-3.079, 3.081, 4.9], [-3.081, 6.16, 4.899], [-0.001, 0.003, 4.899], [-3.085, 7.701, 5.989], [-3.083, 4.622, 5.99], [-0.007, 1.543, 5.991], [-0.004, 4.623, 5.991], [-0.006, 7.699, 5.992], [-4.624, 4.624, 7.076], [-1.545, 4.627, 7.081], [1.535, 4.626, 7.082], [-1.55, 7.701, 7.079], [-1.547, 1.543, 7.084], [-1.548, 3.088, 8.166], [-4.641, 3.085, 8.164], [-4.611, 6.166, 8.167], [-1.546, 6.167, 8.178], [1.523, 6.16, 8.185], [0.006, 3.092, 9.239], [-3.104, 3.086, 9.24], [-3.077, 6.159, 9.275], [3.062, 6.167, 9.271], [-0.02, 6.174, 9.284], [-0.017, 1.561, 10.33], [-3.095, 4.613, 10.338], [-0.013, 4.622, 10.353], [-3.098, 1.57, 10.355], [-3.078, 7.702, 10.384], [-4.643, 4.628, 11.395], [-1.57, 4.345, 11.438], [-1.552, 1.801, 11.44], [1.52, 4.647, 11.427], [-1.53, 7.733, 11.483], [1.448, 3.133, 13.212], [-1.332, 5.972, 13.246], [-4.678, 3.185, 13.363], [1.652, 6.251, 13.296], [-2.889, 1.795, 13.745], [-2.657, 4.23, 13.844], [-1.033, 2.736, 14.999], [-2.879, 7.447, 15.137], [0.902, 4.53, 15.159], [-3.316, 3.093, 15.564], [-0.369, 0.45, 15.778], [-1.814, 5.121, 15.765], [0.111, 6.682, 15.805], [-4.559, 5.084, 15.788], [0.007, 4.013, 17.347], [-4.633, 2.411, 17.358], [-2.088, 2.18, 17.436], [-3.69, 6.884, 17.33], [0.646, 1.672, 18.083], [-0.87, 6.244, 18.041], [-2.79, 4.603, 17.997], [1.857, 6.168, 18.122], [-1.174, 2.644, 19.61], [-2.734, 7.177, 19.531], [-3.638, 2.775, 19.594], [0.941, 4.294, 19.611], [-1.896, 4.921, 20.331], [-0.257, 0.344, 20.288], [0.001, 6.542, 20.3], [-4.525, 5.013, 20.329], [0.018, 4.029, 21.858], [-4.648, 2.422, 21.801], [-2.195, 2.254, 21.802], [-3.639, 6.865, 21.836], [0.674, 1.626, 22.528], [-0.782, 6.418, 22.619], [-2.819, 4.635, 22.624], [1.869, 6.166, 22.471]]}}, {"contact_face": "(100)", "contact_strains_percent": [3.9, 3.9], "area_angstrom2": 47.4, "formula": "C45Au24Be20Si50", "electron_barrier_eV": 0.24, "hole_barrier_eV": 1.98, "interface_energy_J_per_m2": 1.4, "k_mesh": [4, 4, 1], "largest_force_eV_per_angstrom": 0.04, "relaxation_settled": true, "thickest_mixed_layer_angstrom": 0.0, "contact_atoms": 44, "contact_atoms_over_3.6_angstrom_from_the_semiconductors": 32, "structure_from_the_learned_potential": {"lattice_angstrom": [[3.079, 6.157, 0.0], [-6.157, 3.079, 0.0], [-0.969, 3.006, 34.602]], "species": ["Be", "Au", "Au", "Be", "Be", "Au", "Be", "Au", "Au", "Be", "Au", "Au", "Au", "Be", "Si", "Si", "Si", "Si", "Si", "C", "C", "C", "C", "C", "Si", "Si", "Si", "Si", "Si", "C", "C", "C", "C", "C", "Si", "Si", "Si", "Si", "Si", "C", "C", "C", "C", "C", "Si", "Si", "Si", "Si", "Si", "C", "C", "C", "C", "C", "Si", "Si", "Si", "Si", "Si", "C", "C", "C", "C", "C", "Si", "Si", "Si", "Si", "Si", "C", "C", "C", "C", "C", "Si", "Si", "Si", "Si", "Si", "C", "C", "C", "C", "C", "Si", "Si", "Si", "Si", "Si", "C", "C", "C", "C", "C", "Si", "Si", "Si", "Si", "Si", "C", "C", "C", "C", "C", "Si", "Si", "Si", "Si", "Si", "Au", "Au", "Be", "Au", "Au", "Be", "Au", "Au", "Be", "Be", "Be", "Au", "Au", "Be", "Au", "Au", "Be", "Be", "Be", "Be", "Au", "Au", "Au", "Au", "Be", "Be", "Be", "Be", "Au", "Au"], "cartesian_positions_angstrom": [[-2.046, 7.73, -14.972], [-2.116, 5.193, -14.847], [-0.579, 0.613, -14.86], [-0.473, 3.187, -14.707], [0.216, 5.884, -14.264], [1.787, 3.907, -14.185], [-4.518, 4.35, -14.176], [-2.822, 2.465, -14.104], [-2.033, 7.358, -12.611], [2.153, 5.546, -12.496], [-0.247, 1.693, -12.25], [-0.13, 4.715, -12.232], [-3.112, 4.556, -12.201], [0.272, 7.236, -12.167], [-4.674, 4.63, -10.417], [1.508, 4.667, -10.384], [-1.257, 7.675, -10.339], [-1.57, 4.615, -10.307], [-1.69, 1.534, -10.261], [1.536, 3.094, -9.32], [-4.618, 3.09, -9.312], [-1.529, 6.16, -9.248], [-1.552, 3.092, -9.228], [1.54, 6.14, -9.22], [-3.083, 6.172, -8.189], [-3.066, 9.226, -8.18], [0.006, 3.085, -8.178], [-3.094, 3.098, -8.16], [-0.0, 6.145, -8.14], [0.011, 1.539, -7.1], [-3.077, 7.697, -7.09], [-3.088, 4.636, -7.09], [-3.087, 1.548, -7.082], [0.003, 4.608, -7.074], [-1.536, 1.542, -5.996], [-1.543, 4.618, -5.987], [-4.618, 4.624, -5.987], [1.544, 4.618, -5.985], [-1.542, 7.697, -5.984], [-4.619, 3.082, -4.904], [1.539, 3.08, -4.901], [1.54, 6.161, -4.907], [-1.54, 3.078, -4.906], [-1.54, 6.157, -4.903], [0.0, 6.157, -3.81], [-3.079, 3.079, -3.81], [-3.079, 6.157, -3.81], [0.0, 0.0, -3.81], [0.0, 3.079, -3.81], [-3.079, 1.539, -2.721], [-3.079, 4.618, -2.721], [-3.079, 7.696, -2.721], [0.0, 1.539, -2.721], [0.0, 4.618, -2.721], [1.539, 4.618, -1.633], [-1.539, 1.539, -1.633], [-1.539, 4.618, -1.633], [-1.539, 7.696, -1.633], [-4.618, 4.618, -1.633], [1.539, 6.157, -0.544], [-1.539, 3.079, -0.544], [-1.539, 6.157, -0.544], [-4.618, 3.079, -0.544], [1.539, 3.079, -0.544], [-3.079, 6.157, 0.544], [0.0, 0.0, 0.544], [0.0, 3.079, 0.544], [0.0, 6.157, 0.544], [-3.079, 3.079, 0.544], [-3.079, 7.696, 1.633], [0.0, 1.539, 1.633], [0.0, 4.618, 1.633], [-3.079, 1.539, 1.633], [-3.079, 4.618, 1.633], [-1.539, 4.618, 2.721], [-1.539, 7.696, 2.721], [-4.618, 4.618, 2.721], [1.539, 4.618, 2.721], [-1.539, 1.539, 2.721], [-1.539, 6.157, 3.81], [-4.618, 3.079, 3.81], [1.539, 3.079, 3.81], [1.539, 6.157, 3.81], [-1.539, 3.079, 3.81], [-0.001, 3.078, 4.898], [-0.004, 6.151, 4.895], [-3.078, 3.08, 4.891], [-3.074, 6.154, 4.896], [0.001, -0.003, 4.897], [-0.012, 7.696, 5.977], [-3.059, 4.615, 5.994], [-3.076, 7.691, 5.995], [0.004, 1.538, 5.996], [-0.012, 4.614, 6.002], [-1.56, 1.545, 7.054], [1.534, 4.608, 7.065], [-4.592, 4.611, 7.065], [-1.535, 7.692, 7.078], [-1.539, 4.61, 7.112], [1.517, 6.162, 8.122], [-4.612, 6.148, 8.151], [-4.58, 3.067, 8.168], [-1.554, 3.057, 8.202], [-1.542, 6.168, 8.208], [-0.001, 0.18, 9.143], [0.017, 2.87, 9.242], [-3.107, 6.223, 9.265], [0.024, 6.167, 9.265], [-3.078, 3.016, 9.335], [-3.287, 7.976, 11.03], [-0.068, 4.488, 11.011], [0.268, 1.362, 11.066], [-3.295, 4.748, 11.174], [-2.457, 1.288, 11.313], [-4.29, 2.662, 11.699], [-0.32, 2.496, 12.976], [-1.757, 6.817, 13.029], [2.527, 6.303, 13.016], [-1.855, 4.473, 13.138], [-4.099, 6.364, 13.578], [0.506, 5.19, 13.737], [-4.195, 3.81, 13.74], [-2.659, 1.786, 13.732], [-1.594, 3.59, 15.299], [-3.095, 8.29, 15.151], [-1.332, 6.038, 15.292], [0.158, 1.532, 15.229], [0.805, 4.305, 15.987], [-3.897, 2.754, 15.942], [-3.737, 5.524, 15.998], [0.853, 7.0, 15.992], [-0.158, 2.437, 17.467], [-1.724, 7.093, 17.459], [-1.908, 4.597, 17.502], [2.745, 6.087, 17.467], [-2.49, 1.855, 18.188], [-4.051, 6.51, 18.189], [0.437, 5.228, 18.216], [-4.143, 3.71, 18.228]]}, "structure_relaxed_in_r2scan": {"lattice_angstrom": [[3.079, 6.157, 0.0], [-6.157, 3.079, 0.0], [-0.931, 2.982, 34.55]], "species": ["Be", "Au", "Au", "Be", "Be", "Au", "Be", "Au", "Au", "Be", "Au", "Au", "Au", "Be", "Si", "Si", "Si", "Si", "Si", "C", "C", "C", "C", "C", "Si", "Si", "Si", "Si", "Si", "C", "C", "C", "C", "C", "Si", "Si", "Si", "Si", "Si", "C", "C", "C", "C", "C", "Si", "Si", "Si", "Si", "Si", "C", "C", "C", "C", "C", "Si", "Si", "Si", "Si", "Si", "C", "C", "C", "C", "C", "Si", "Si", "Si", "Si", "Si", "C", "C", "C", "C", "C", "Si", "Si", "Si", "Si", "Si", "C", "C", "C", "C", "C", "Si", "Si", "Si", "Si", "Si", "C", "C", "C", "C", "C", "Si", "Si", "Si", "Si", "Si", "C", "C", "C", "C", "C", "Si", "Si", "Si", "Si", "Si", "Au", "Au", "Be", "Au", "Au", "Be", "Au", "Au", "Be", "Be", "Be", "Au", "Au", "Be", "Au", "Au", "Be", "Be", "Be", "Be", "Au", "Au", "Au", "Au", "Be", "Be", "Be", "Be", "Au", "Au"], "cartesian_positions_angstrom": [[-2.022, 7.744, -14.901], [-2.066, 5.162, -14.742], [-0.639, 0.648, -14.86], [-0.411, 3.183, -14.577], [0.179, 6.08, -14.159], [1.868, 3.952, -14.241], [-4.601, 4.497, -14.116], [-2.9, 2.485, -14.107], [-2.122, 7.376, -12.512], [2.07, 5.606, -12.58], [-0.203, 1.681, -12.244], [-0.122, 4.73, -12.268], [-3.135, 4.544, -12.156], [0.228, 7.263, -12.141], [-4.672, 4.616, -10.392], [1.48, 4.645, -10.402], [-1.263, 7.674, -10.318], [-1.535, 4.602, -10.318], [-1.681, 1.532, -10.267], [1.541, 3.084, -9.316], [-4.616, 3.081, -9.291], [-1.518, 6.147, -9.241], [-1.55, 3.084, -9.222], [1.54, 6.131, -9.234], [-3.076, 6.166, -8.193], [-3.073, 9.215, -8.18], [0.008, 3.076, -8.177], [-3.088, 3.095, -8.155], [0.006, 6.136, -8.14], [0.01, 1.531, -7.093], [-3.077, 7.689, -7.082], [-3.084, 4.632, -7.08], [-3.084, 1.54, -7.076], [0.006, 4.601, -7.066], [-1.536, 1.539, -5.995], [-1.541, 4.616, -5.987], [-4.618, 4.619, -5.988], [1.545, 4.613, -5.984], [-1.541, 7.692, -5.986], [-4.619, 3.078, -4.9], [1.54, 3.076, -4.896], [1.541, 6.157, -4.902], [-1.539, 3.076, -4.901], [-1.539, 6.155, -4.898], [0.0, 6.157, -3.81], [-3.079, 3.079, -3.81], [-3.079, 6.157, -3.81], [0.0, 0.0, -3.81], [0.0, 3.079, -3.81], [-3.079, 1.539, -2.721], [-3.079, 4.618, -2.721], [-3.079, 7.696, -2.721], [0.0, 1.539, -2.721], [0.0, 4.618, -2.721], [1.539, 4.618, -1.633], [-1.539, 1.539, -1.633], [-1.539, 4.618, -1.633], [-1.539, 7.696, -1.633], [-4.618, 4.618, -1.633], [1.539, 6.157, -0.544], [-1.539, 3.079, -0.544], [-1.539, 6.157, -0.544], [-4.618, 3.079, -0.544], [1.539, 3.079, -0.544], [-3.079, 6.157, 0.544], [0.0, 0.0, 0.544], [0.0, 3.079, 0.544], [0.0, 6.157, 0.544], [-3.079, 3.079, 0.544], [-3.079, 7.696, 1.633], [0.0, 1.539, 1.633], [0.0, 4.618, 1.633], [-3.079, 1.539, 1.633], [-3.079, 4.618, 1.633], [-1.539, 4.618, 2.721], [-1.539, 7.696, 2.721], [-4.618, 4.618, 2.721], [1.539, 4.618, 2.721], [-1.539, 1.539, 2.721], [-1.539, 6.157, 3.81], [-4.618, 3.079, 3.81], [1.539, 3.079, 3.81], [1.539, 6.157, 3.81], [-1.539, 3.079, 3.81], [-0.001, 3.077, 4.902], [-0.003, 6.154, 4.896], [-3.076, 3.081, 4.894], [-3.071, 6.157, 4.9], [0.001, -0.0, 4.903], [-0.008, 7.698, 5.974], [-3.056, 4.619, 5.991], [-3.07, 7.693, 5.996], [0.005, 1.539, 6.001], [-0.008, 4.615, 5.994], [-1.564, 1.548, 7.062], [1.535, 4.605, 7.066], [-4.584, 4.617, 7.071], [-1.525, 7.7, 7.087], [-1.531, 4.616, 7.115], [1.519, 6.158, 8.116], [-4.608, 6.147, 8.153], [-4.565, 3.076, 8.177], [-1.552, 3.066, 8.204], [-1.527, 6.176, 8.212], [-0.001, 0.153, 9.134], [0.016, 2.874, 9.251], [-3.096, 6.25, 9.268], [0.032, 6.12, 9.272], [-3.06, 3.072, 9.363], [-3.241, 7.994, 11.048], [-0.058, 4.48, 11.017], [0.13, 1.333, 11.043], [-3.357, 4.817, 11.2], [-2.535, 1.356, 11.202], [-4.306, 2.742, 11.748], [-0.401, 2.487, 12.946], [-1.677, 6.854, 13.04], [2.477, 6.295, 13.0], [-1.905, 4.511, 13.187], [-4.035, 6.394, 13.476], [0.498, 5.142, 13.711], [-4.256, 3.864, 13.749], [-2.648, 1.77, 13.722], [-1.635, 3.531, 15.304], [-3.121, 8.27, 15.127], [-1.392, 6.008, 15.3], [0.058, 1.535, 15.193], [0.763, 4.296, 15.984], [-3.947, 2.75, 15.929], [-3.784, 5.525, 15.995], [0.806, 6.94, 15.984], [-0.178, 2.415, 17.453], [-1.789, 7.093, 17.444], [-1.95, 4.581, 17.446], [2.718, 6.069, 17.488], [-2.515, 1.886, 18.129], [-4.103, 6.555, 18.204], [0.381, 5.23, 18.19], [-4.17, 3.688, 18.197]]}}], "notes_on_the_results": {"notes": ["the search could add or remove atoms at the chemical potentials given, as if from a reservoir, and the interface energy includes what that gained; had the two crystals been their only source, with pure elements left over, the same cells would give 1.77 J/m², or less if those elements reacted in turn"]}, "run_times": ["structure search with the learned potential PET-MAD, 2 runs (139 to 167 atoms): 670 to 690 s each on 16 vCPUs (Intel Xeon).", "r²SCAN relaxation in our DFT code, 2 runs (139 to 167 atoms): 294 to 439 s each on 16 vCPUs (AMD EPYC, Intel Xeon).", "r²SCAN single point in our DFT code (167 atoms): 324 s on 16 vCPUs (AMD EPYC).", "r²SCAN single point in our DFT code (139 atoms): 77 s on 16 vCPUs (AMD EPYC)."]}